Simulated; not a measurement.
{"formula": "Tl3Bi3PaTe8", "space_group": "R-3m", "property": "magnetic ordering temperature, exchange couplings and magnons", "method": {"name": "r²SCAN linear response, with a classical Monte Carlo", "program": "The DFT code and UppASD 6.0.2", "known_error": "Our tests had too few crystals with such spins to give its error."}, "notes": ["These values belong to the calculated collinear order, which may well not be the real one, and another order would have others.", "The spins are turned slightly, with all the electrons free to relax, and the energy is mapped on E = −Σ J e·e over pairs of unit vectors, so a positive J favours parallel spins.", "The response is on a k-mesh of 24 points, with 312 empty bands and a smearing of 0.05 eV.", "The Curie–Weiss temperature is much rougher than an ordering temperature, and can have the wrong sign where couplings compete.", "With the same couplings, quantum spins S would have mean-field and Curie–Weiss temperatures (S + 1)/S times as large as these classical ones.", "The remaining notes are on the crystal's structure and ground state.", "Few compounds of Pa have been made, so a missing competing phase is likelier than usual.", "A partly filled 5f shell has several states in r²SCAN, and a calculation can end in one that is up to 0.1 eV per atom above the lowest, with another gap and another ranking of the magnetic orders.", "Without spin–orbit coupling, the gap in r²SCAN+rVV10 of a compound of Pb, Bi or Po can be far wider than the real one, as it is in PbTe and Bi₂Te₃.", "With spin–orbit coupling a gap in r²SCAN+rVV10 is usually too narrow, so it needn't be nearer the real one than the gap without.", "r²SCAN+rVV10 can choose the wrong magnetic order, or give one to a crystal that really has none."], "caution": "Some of these results are doubtful; see the notes after them.", "values": {"neel_temperature_K": null}, "structure": {"cell": {"a": 8.96, "c": 23.699}, "sites": [["Tl", "9d", 0.5, 0, 0.5], ["Bi", "9e", 0.5, 0, 0], ["Pa", "3a", 0, 0, 0], ["Te", "6c", 0, 0, 0.2579], ["Te", "18h", 0.1657, 0.8343, 0.0749]], "relaxed_in": "r²SCAN+rVV10", "starting_structure": "a calculated one from the Alexandria database"}, "ground_state": {"method": "r²SCAN+rVV10", "program": "dft", "energy_above_hull_meV_per_atom": 25, "magnetic_order": "antiferromagnetic", "kind_of_order_is_decided_in_this_method": false}, "notes_on_the_results": {"notes": ["Because of the f moments of Pa, none of the figures below is given as a value.", "In this calculation it is an insulator, with a gap of 0.37 eV. That is judged on a k-mesh, between whose points so narrow a gap may close. Its spins are Pa 1.00 μB, with what they induce around them. Spin–orbit coupling is left out, and the functional describes the f moments of Pa badly, so what follows may be far from the truth.", "The chief couplings in meV, each with the first atom's number of such neighbours and how their spins lie: Pa–Pa −0.30 (4 at 8.96 Å, opposed), −0.01 (2 at 8.96 Å, parallel), −0.03 (4 at 9.44 Å, opposed), 0.00 (2 at 9.44 Å, parallel).", "All of one atom's couplings add up to: Pa +1.06 meV. In such a sum each counts as positive where it favours this order. The model fades them out between 7 and 14 Å, and each sum is of the faded ones, though the chief couplings are given whole. Pairs that the crystal's symmetry relates have different couplings in this order, which no Heisenberg model on a rigid lattice would give. The couplings are therefore averaged for all but the magnons, and then add up to: Pa +0.37 meV. In the model, parallel spins lie 0.73 meV per spin above this order, with the structure held.", "Cooled in UppASD, the model ends in a spiral or canted state, 0.07 meV per spin below this order. That gain is 26.8% of the cooled state's energy. In that state the Pa–Pa pairs at 8.96 Å that are parallel in this order have a mean cosine of −0.38, and the Pa–Pa pairs at 8.96 Å that are opposed in this order have a mean cosine of −0.56.", "In a classical Monte Carlo (UppASD) the cooled state orders at 0.60 K, against 1.9 K in mean field. That state isn't the collinear order that was calculated. Couplings from small turns may not hold so far from the calculated order, so they suggest only that turning some spins would lower it. In one direction its order has next to no stiffness, since its layers or chains are hardly coupled or since couplings cancel, and a lone layer or chain of such spins never quite orders. So the Monte Carlo's figure is only an estimate: the temperature at which the order spreads across the finite sample that was simulated, or across one of its layers. Whether and where the real crystal orders would depend on its anisotropy and on quantum fluctuations, which are left out. The Curie–Weiss temperature is −4.2 K for these classical spins.", "In our tests this response put near neighbours' couplings up to about 4 meV too far in favour of the order that it started from. With couplings as weak as these, that can decide whether the order is stable, and raise its temperature and its magnons' energies and speeds.", "The remaining notes are on the crystal's structure and ground state.", "The ground state's moments on protactinium are the spins alone, without the orbital moments that spin–orbit coupling brings. The real moments on protactinium, and their order, may be quite different, or they may vanish.", "The magnetic order is undecided, since the states that were compared may fill their orbitals differently."]}, "run_times": {"this_property": ["r²SCAN single point (30 atoms, 18 k-points, spin-polarised, light settings): 16 s on 16 vCPUs (AMD EPYC).", "r²SCAN single point with exchange couplings (30 atoms, 24 k-points, spin-polarised): 12 min on 32 vCPUs (Intel Xeon).", "UppASD, classical Heisenberg Monte Carlo temperature scan with the model's ground state and spin waves (2 spins and 18 couplings per cell, supercells of some thousands of spins): 23 s on 16 vCPUs (Intel Xeon).", "Together these used 6.7 vCPU-hours."]}}